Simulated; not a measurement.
{"formula": "LaPdSn", "space_group": "P-62m", "property": "surface energy and work function", "of": {"face": "(0 0 0 1)", "terminations": ["La3Pd, with Pd2Sn3 at 2.11 Å beneath it as cut", "Pd2Sn3, with La3Pd at 2.11 Å beneath it as cut"]}, "method": {"name": "r²SCAN on a slab", "program": "dft", "known_error": "In our r²SCAN tests, work functions were 0.2 eV too low on average and up to 0.7 (37 faces of 16 crystals), and five elements' mean surface energies within 21% of measurement; compounds' are untested."}, "notes": ["The surface stress is rough: in our test on one face of a metal, it went from 0.8 to 1.9 N/m with the mesh and the thickness.", "The cut breaks 17.5 La–Sn (3.35 to 3.49 Å), 11.7 La–Pd (3.13 Å) and 5.8 Pd–Sn (2.83 Å) bonds per nm², for the two new faces together.", "The slab's two sides differ, so its energy and stress are their means, and any pair of numbers is in the order of the terminations.", "The slab is bare and stoichiometric. A learned potential (PET-OMat) chose its cut and starting positions, from which r²SCAN relaxed it, with its middle held. A reconstruction may have been missed, and no other thickness was tried.", "The values leave out spin–orbit coupling."], "values": {"mean_surface_energy_J_per_m2": 1.33, "work_function_eV": [2.96, 4.58], "mean_tensile_surface_stress_averaged_over_directions_N_per_m": 1.2, "outer_atoms_move_out_from_slab_middle_A": [{"La": -0.08, "Pd": -0.18}, {"Pd": -0.21, "Sn": 0.07}]}, "structure": {"cell": {"a": 7.7, "c": 4.213}, "sites": [["La", "3f", 0.4152, 0, 0], ["Pd", "1a", 0, 0, 0], ["Pd", "2d", "1/3", "2/3", 0.5], ["Sn", "3g", 0.7536, 0, 0.5]], "relaxed_in": "r²SCAN", "starting_structure": "a calculated one from the Materials Project", "slab": {"atoms": 27, "thickness_A": 12.6, "surface_cell": {"a": 7.7, "b": 7.7, "gamma": 120.0}}}, "ground_state": {"method": "r²SCAN", "program": "dft", "energy_above_hull_meV_per_atom": 0, "magnetic_order": "none"}, "run_times": {"this_property": ["The learned potential PET-OMat, first guess at the structure, which DFT may not use (9 atoms): 8 s on 4 vCPUs (Intel Xeon).", "The learned potential PET-OMat, screening and relaxations of candidate slabs, 3 runs (at most 112 atoms): from 22 s (1 face) to 2.7 min (10 faces) on 16 vCPUs, summing to 3.6 min.", "r²SCAN relaxation in a fixed cell, 4 runs (cell with vacuum, 5 steps): from 44 s (18 atoms, 45 k-points) to 2.3 min (36 atoms, 27 k-points) on 16 vCPUs (AMD EPYC), summing to 5.5 min.", "r²SCAN single point, 5 runs: from 55 s (18 atoms, 104 k-points, cell with vacuum) to 2.1 min (36 atoms, 52 k-points, cell with vacuum) on 16 vCPUs, summing to 7.7 min.", "r²SCAN single point, 3 runs (9 atoms): from 46 s (1,024 k-points) to 2.5 min (1,127 k-points) on 4 vCPUs (AMD EPYC), summing to 5.6 min.", "Together these used 4.8 vCPU-hours.", "These runs were for 4 cuts of its faces together."]}}